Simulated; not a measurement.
{"formula": "Cs2HgPu3O12", "space_group": "P-1", "property": "electric field gradients and quadrupole couplings", "method": {"name": "r²SCAN+U (U = 1 eV on Pu)", "program": "dft", "known_error": "These runs use the DFT code's usual PAW data, as the ground state did."}, "notes": ["The gradients are for atoms at rest. Vzz is the tensor's principal value of largest size. A coupling is the size of eQVzz/h, for the isotope's tabulated quadrupole moment Q (Stone, IAEA, INDC(NDS)-0833, 2021). A site's number counts its element's sites in the structure's order.", "Spin–orbit coupling is left out, which can move the gradients at and beside Hg and Pu. In our tests it moved some heavy elements' by next to nothing, and Bi's in Bi₂Se₃ by over half.", "We haven't compared a gradient at Hg with measurement, so the known error doesn't cover it.", "The gradients are those of the magnetic state, whose order, uneven filling of the orbitals or slight distortion can give a site a gradient or an asymmetry that the structure's symmetry forbids. Where it makes a site's atoms differ, the largest is given. An NQR line leaves out the hyperfine field of that order, which would split it.", "The remaining notes are on the crystal's structure and ground state.", "With spin–orbit coupling a gap in r²SCAN+U is usually too narrow, so it needn't be nearer the real one than the gap without.", "r²SCAN+U can choose the wrong magnetic order, or give one to a crystal that really has none.", "With a U, an order of the f orbitals can distort a crystal far more than it really does."], "caution": "Some of these results are doubtful; see the notes after them.", "values": {"sites": {"Cs": {"Vzz_1e21_V_per_m2": -6.46, "asymmetry": 0.3, "isotope": "133Cs", "quadrupole_coupling_size_MHz": 0.536, "highest_NQR_line_MHz": 0.114}, "Hg": {"Vzz_1e21_V_per_m2": -56.0, "asymmetry": 0.05, "Vzz_axis": "towards a neighbouring O", "isotope": "201Hg", "quadrupole_coupling_size_MHz": 524, "highest_NQR_line_MHz": 262}, "Pu1": {"Vzz_1e21_V_per_m2": null}, "Pu2": {"Vzz_1e21_V_per_m2": null}, "Pu3": {"Vzz_1e21_V_per_m2": null}, "O1": {"Vzz_1e21_V_per_m2": 5.24, "asymmetry": 0.38, "isotope": "17O", "quadrupole_coupling_size_MHz": 3.24, "highest_NQR_line_MHz": 0.946}, "O2": {"Vzz_1e21_V_per_m2": 10.1, "asymmetry": 0.4, "isotope": "17O", "quadrupole_coupling_size_MHz": 6.28, "highest_NQR_line_MHz": 1.83}, "O3": {"Vzz_1e21_V_per_m2": 3.86, "asymmetry": 0.25, "isotope": "17O", "quadrupole_coupling_size_MHz": 2.39, "highest_NQR_line_MHz": 0.708}, "O4": {"Vzz_1e21_V_per_m2": 5.24, "asymmetry": 0.8, "isotope": "17O", "quadrupole_coupling_size_MHz": 3.24, "highest_NQR_line_MHz": 0.886}, "O5": {"Vzz_1e21_V_per_m2": 5.99, "asymmetry": 0.23, "isotope": "17O", "quadrupole_coupling_size_MHz": 3.71, "highest_NQR_line_MHz": 1.1}, "O6": {"Vzz_1e21_V_per_m2": 4.79, "asymmetry": 0.41, "isotope": "17O", "quadrupole_coupling_size_MHz": 2.97, "highest_NQR_line_MHz": 0.863}}}, "structure": {"cell": {"a": 7.518, "b": 7.589, "c": 7.616, "alpha": 62.67, "beta": 62.89, "gamma": 63.41}, "sites": [["Cs", "2i", 0.3705, 0.392, 0.3673], ["Hg", "1a", 0, 0, 0], ["Pu", "1b", 0, 0, 0.5], ["Pu", "1c", 0, 0.5, 0], ["Pu", "1d", 0.5, 0, 0], ["O", "2i", 0.0433, 0.6701, 0.6977], ["O", "2i", 0.0811, 0.6935, 0.0518], ["O", "2i", 0.187, 0.0117, 0.5721], ["O", "2i", 0.2646, 0.8974, 0.229], ["O", "2i", 0.2938, 0.3388, 0.9301], ["O", "2i", 0.4362, 0.9708, 0.8172]], "relaxed_in": "r²SCAN+U (U = 1 eV on Pu)", "starting_structure": "a calculated one from the Alexandria database"}, "ground_state": {"method": "r²SCAN+U", "program": "dft", "energy_above_hull_meV_per_atom": 40, "magnetic_order": "ferromagnetic", "kind_of_order_is_decided_in_this_method": false}, "notes_on_the_results": {"notes": ["In 10²¹ V/m², Vzz comes out as +137 (asymmetry 0.16) at Pu1, +38.0 (asymmetry 0.31) at Pu2 and +116 (asymmetry 0.22) at Pu3. That isn't given as a value, since the f shell may be partly filled, and this calculation can't be relied on for which of its orbitals are filled.", "Where the asymmetry is near 1, Vzz's sign and axis say little.", "The remaining notes are on the crystal's structure and ground state.", "The crystal's relaxation moved far from the starting structure.", "The crystal's relaxation began in space group R-3m with 18 atoms in the primitive cell, and didn't keep that symmetry.", "The ground state's moments on plutonium are the spins alone, without the orbital moments that spin–orbit coupling brings. The real moments on plutonium, and their order, may be quite different, or they may vanish.", "The magnetic order is undecided, since the lowest states are too close to rank with confidence.", "The gap depends on the order: in r²SCAN+U and on the same k-points, another state, with opposed spins and no net moment, has a gap that is 0.06 eV wider.", "The electrons with a U may settle in several states, and this is the lowest that a search found in this cell."]}, "run_times": {"this_property": ["r²SCAN+U single point with electric field gradients (18 atoms, 144 k-points, spin-polarised): 1.8 min on 16 vCPUs (Intel Xeon)."]}}